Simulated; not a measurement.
{"formula": "ScV6Ga6", "space_group": "Immm", "property": "electric field gradients and quadrupole couplings", "method": {"name": "r²SCAN", "program": "dft", "known_error": "In our tests on 74 crystals, none a known magnet or with a U, 83 quadrupole couplings lay typically 10% from the measured ones, but small ones can be far off, and in four salts with nearly degenerate d orbitals Fe's Mössbauer splittings were mostly 1.6 to 3 times too large."}, "notes": ["The gradients are for atoms at rest. Vzz is the tensor's principal value of largest size. A coupling is the size of eQVzz/h, for the isotope's tabulated quadrupole moment Q (Stone, IAEA, INDC(NDS)-0833, 2021). A site's number counts its element's sites in the structure's order.", "The remaining notes are on the crystal's structure and ground state.", "r²SCAN can give a metal moments that are too large, or that the real one lacks, and can choose the wrong order."], "caution": "Some of these results are doubtful; see the notes after them.", "values": {"sites": {"Sc": {"Vzz_1e21_V_per_m2": 1.21, "asymmetry": 0.47, "isotope": "45Sc", "quadrupole_coupling_size_MHz": 6.43, "highest_NQR_line_MHz": 1.35}, "V1": {"Vzz_1e21_V_per_m2": -4.14, "asymmetry": 0.97, "isotope": "51V", "quadrupole_coupling_size_MHz": 5.2, "highest_NQR_line_MHz": 1.0}, "V2": {"Vzz_1e21_V_per_m2": -4.76, "asymmetry": 0.76, "isotope": "51V", "quadrupole_coupling_size_MHz": 5.98, "highest_NQR_line_MHz": 1.2}, "Ga1": {"Vzz_1e21_V_per_m2": -15.1, "asymmetry": 0.52, "Vzz_axis": "along c", "isotope": "69Ga", "quadrupole_coupling_size_MHz": 62.4, "highest_NQR_line_MHz": 32.6}, "Ga2": {"Vzz_1e21_V_per_m2": -12.7, "asymmetry": 0.54, "Vzz_axis": "along c", "isotope": "69Ga", "quadrupole_coupling_size_MHz": 52.7, "highest_NQR_line_MHz": 27.6}, "Ga3": {"Vzz_1e21_V_per_m2": 17.2, "asymmetry": 0.1, "Vzz_axis": "along c (towards a neighbouring Sc)", "isotope": "69Ga", "quadrupole_coupling_size_MHz": 71.2, "highest_NQR_line_MHz": 35.7}}}, "structure": {"cell": {"a": 5.139, "b": 8.969, "c": 8.914}, "sites": [["Sc", "2a", 0, 0, 0], ["V", "4j", 0.5, 0, 0.2441], ["V", "8k", 0.25, 0.25, 0.25], ["Ga", "4g", 0, 0.3402, 0], ["Ga", "4h", 0, 0.3295, 0.5], ["Ga", "4i", 0, 0, 0.3093]], "relaxed_in": "r²SCAN", "starting_structure": "a calculated one from the Open Quantum Materials Database"}, "ground_state": {"method": "r²SCAN", "program": "dft", "energy_above_hull_meV_per_atom": 122, "magnetic_order": "ferrimagnetic"}, "notes_on_the_results": {"notes": ["By Löwdin's projections, Ga1's p orbital along the axis of Vzz holds 0.99 electrons, and the two across it 0.67 each on average; Ga2's p orbital along the axis of Vzz holds 1.01 electrons, and the two across it 0.76 each on average; Ga3's p orbital along the axis of Vzz holds 0.58 electrons, and the two across it 0.93 each on average. These counts move charge from anions to cations, so they compare only between sites with like neighbours, and to about 0.03 electron. In our tests such counts followed large changes of a gradient, but not always those of about 10%.", "At Sc, V1 and V2, a coarser mesh of k-points may change the gradient by up to a quarter, or by 0.04 × 10²¹ V/m² where it is small.", "The gradients are those of the magnetic state, whose order, uneven filling of the orbitals or slight distortion can give a site a gradient or an asymmetry that the structure's symmetry forbids. Where it makes a site's atoms differ, the largest is given. Vzz runs from −4.76 to +4.20 at V2. An NQR line leaves out the hyperfine field of that order, which would split it.", "Where the asymmetry is near 1, Vzz's sign and axis say little.", "The remaining notes are on the crystal's structure and ground state.", "In its magnetic order, a distortion strains the crystal by up to 0.9% and shifts atoms by up to 0.05 Å, which is averaged out in the structure that is given."]}, "run_times": {"this_property": ["r²SCAN single point with electric field gradients, 2 runs (13 atoms, spin-polarised): 2.2 min (486 k-points) and 4.4 min (1,008 k-points) on 16 vCPUs (Intel Xeon).", "r²SCAN single point (13 atoms, 500 k-points, spin-polarised): 4.0 min on 16 vCPUs (Intel Xeon).", "Together these used 2.8 vCPU-hours."]}}